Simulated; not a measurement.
{"formula": "Si2Te", "space_group": "Cmcm", "property": "optical response and colour of a metal", "method": {"name": "r²SCAN+rVV10", "program": "dft", "known_error": "In our tests on 21 metals, its reflectance near 633 nm missed the measured one by 4 percentage points in the median, but by 19 to 28 in copper, TiN and AuAl₂, and in an earlier test by 38 in VN."}, "notes": ["The spectrum is that of independent particles, without local fields or spin–orbit coupling. The free electrons' damping isn't calculated, but taken as 0.1 eV. The transitions between bands are smeared by 0.1 eV, and their lifetimes, which would smooth peaks and dips, are left out.", "A reflectance is a flat surface's at normal incidence, and the colour is that of its mirror reflection in daylight. They and ε are means over polarisations. The film is free-standing and has that mean ε, and the sunlight is AM1.5G. The sphere is far smaller than the wavelength, and a value for a range is a mean over photon energy.", "Local fields would change ε most for light polarised perpendicular to its layers."], "caution": "Some of these results are doubtful; see the notes after them.", "values": {"unscreened_plasma_energy_of_free_electrons_eV": null, "polarisation_of_plasmon_and_onset": "none, as they are those of the mean ε", "lowest_plasmon_eV": null, "interband_onset_eV": 1.02, "reflectance_percent": {"450 nm": 37, "550 nm": 34, "633 nm": 32, "650 nm": 32}, "permittivity_at_633_nm": {"ε1": 13, "ε2": 1.9}, "interband_ε2": {"0.5 eV": 0.31, "0.75 eV": 0.83, "1 eV": 0.94, "1.25 eV": 1.6, "1.5 eV": 1.2, "2 eV": 2.0, "3 eV": 7.3, "5 eV": 13}, "colour_CIELAB": {"L*": 65, "a*": -1, "b*": -4, "C*": 4}, "sunlight_absorbed_by_an_opaque_piece_percent": 68, "daylight_through_a_10_nm_film_percent": 54, "width_of_hyperbolic_range_eV": 0.15, "absorption_of_a_small_sphere_in_water_um2_per_um3": {"400 to 700 nm": 3.2, "700 to 1350 nm": 1.2}, "mean_interband_ε2_from_800_to_2500_nm": 1.0}, "structure": {"cell": {"a": 3.975, "b": 20.417, "c": 3.83}, "sites": [["Si", "4c", 0, 0.0336, 0.25], ["Si", "4c", 0, 0.5973, 0.25], ["Te", "4c", 0, 0.322, 0.25]], "relaxed_in": "r²SCAN+rVV10", "starting_structure": "a calculated one from the Alexandria database"}, "ground_state": {"method": "r²SCAN+rVV10", "program": "dft", "energy_above_hull_meV_per_atom": 53, "magnetic_order": "none"}, "notes_on_the_results": {"notes": ["In this method it is a semimetal, whose few free carriers depend on how the Fermi level is smeared. Their plasma energy comes out about 1.1 eV (1.6 along a, 0.7 along b and 0.7 along c), which is too rough to count as a value, and the plasmon gets none either.", "Up to 8 eV, the mean ε₂ of the transitions between bands has local peaks of 1.6 at 1.2 eV and 23 at 4.1 eV. It first reaches 1 at 1.02 eV.", "At 633 nm, by axis, ε is 8.6 + 2.4i along a, 15 + 2.0i along b and 16 + 1.4i along c. Depending on the polarisation, it reflects 25% along a, 35% along b and 36% along c, a contrast of 11 points.", "The absorption of a small sphere of it in water has no strong, clear peak between 0.5 and 5 eV, but rises to 37 μm² per μm³ by 5 eV. The sphere's plasmon needs ε₁ near −3.5 and a small ε₂.", "From 0.3 eV, the lowest energy that is looked at, to 0.45 eV the crystal is hyperbolic: ε₁ is negative for one polarisation and positive for another, and in both larger in size than ε₂. The loss matters least at 0.30 eV, where ε is −20 + 9.1i along a, 6.3 + 1.8i along b and 7.3 + 1.6i along c. Its upper end is set by the negative ε₁, and just beyond it ε is −2.6 + 3.0i along a."]}, "run_times": {"this_property": ["r²SCAN+rVV10 single point with independent-particle optics (6 atoms, 495 k-points, 44 empty bands): 11 min on 4 vCPUs (AMD EPYC)."]}}